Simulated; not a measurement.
{"formula": "C7H7NO5", "space_group": "P2_1/c", "property": "spin–orbit splittings at the band edges", "method": {"name": "r²SCAN with spin–orbit coupling", "program": "dft", "known_error": "In our tests on 11 semiconductors with no atom heavier than tellurium, r²SCAN's split-off energies were typically 5% under the measured ones (in Carrier and Wei, arXiv:cond-mat/0403409), while its gaps are usually too narrow, and its spin splittings have had only one test against measurement (Sakano et al., arXiv:1205.3005)."}, "notes": ["The bands, and so the gap, were made self-consistent with spin–orbit coupling, with no atom moved.", "The crystal has an inversion, which with time reversal keeps every level twofold, so no band's spins are split.", "Coordinates of k are in the reciprocal axes of the conventional cell.", "The remaining notes are on the crystal's structure and ground state.", "In a crystal of molecules, the gap in r²SCAN+rVV10 was typically 35 to 45% narrower than by G₀W₀ in our tests."], "structure": {"cell": {"a": 8.248, "b": 4.957, "c": 17.814, "beta": 90.97}, "sites": [["C", "4e", 0.1017, 0.2102, 0.1756], ["C", "4e", 0.1826, 0.6308, 0.0627], ["C", "4e", 0.2041, 0.1534, 0.2953], ["C", "4e", 0.226, -0.0024, 0.5005], ["C", "4e", 0.2643, 0.6059, 0.1376], ["C", "4e", 0.3034, 0.1246, 0.7586], ["C", "4e", 0.3496, 0.2106, 0.5009], ["H", "4e", 0.0902, 0.7869, 0.0597], ["H", "4e", 0.1272, 0.2318, 0.3393], ["H", "4e", 0.166, 0.5505, 0.9477], ["H", "4e", 0.2782, -0.012, 0.3166], ["H", "4e", 0.3001, 0.5624, 0.2906], ["H", "4e", 0.4293, 0.1815, 0.7502], ["H", "4e", 0.4373, 0.0029, 0.9415], ["O", "4e", 0.0121, 0.1797, 0.1219], ["O", "4e", 0.0985, 0.0498, 0.236], ["O", "4e", 0.3511, 0.1479, 0.9387], ["O", "4e", 0.3647, 0.7268, 0.6573], ["O", "4e", 0.4415, 0.2488, 0.0552], ["N", "4e", 0.2192, 0.0935, 0.6866]], "relaxed_in": "r²SCAN+rVV10", "starting_structure": "a measured one from the Crystallography Open Database"}, "values": {"r²SCAN_gap_without_the_coupling_eV": 3.65, "r²SCAN_gap_with_the_coupling_eV": 3.65, "valence_top_at": "zone-boundary point k = (0.5, 0, 0)", "conduction_bottom_at": "Γ", "valence_spin_splitting_meV": 0, "valence_spin_splitting_coefficient_α_eV_Å": 0, "conduction_spin_splitting_meV": 0, "conduction_spin_splitting_coefficient_α_eV_Å": 0}, "ground_state": {"method": "r²SCAN+rVV10", "program": "dft", "energy_above_hull_meV_per_atom": 228, "magnetic_order": "none"}, "notes_on_the_results": {"notes": ["Without the coupling, neither edge is a threefold level that lies clear of the other bands, so no split-off energy is given.", "The remaining notes are on the crystal's structure and ground state.", "Its volume ends 5% smaller than in the measured structure from which it began. The calculation leaves out thermal and zero-point expansion."]}, "run_times": {"this_property": ["r²SCAN single point, 2 runs (80 atoms): 8 s (12 k-points) and 16 s (70 k-points) on 16 vCPUs.", "r²SCAN single point with band energies, 2 runs (80 atoms, 12 k-points): 22 s (bands at 27 k-points) and 25 s (bands at 47 k-points) on 16 vCPUs (Intel Xeon).", "r²SCAN+SOC single point with band energies (80 atoms, 12 k-points, with a search for the band edges over many further k-points): 32 s on 16 vCPUs (Intel Xeon).", "Together these used 27 vCPU-minutes."]}}